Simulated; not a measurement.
{"formula": "NaLuPd6O8", "space_group": "Pm-3", "property": "electric field gradients and quadrupole couplings", "method": {"name": "r²SCAN", "program": "dft", "known_error": "In our tests on 74 crystals, 83 quadrupole couplings of various elements lay typically 10% from the measured ones, and within 25% four times in five, though small ones can be far off."}, "notes": ["The gradients are for atoms at rest. Vzz is the tensor's principal value of largest size. A coupling is the size of eQVzz/h, for the isotope's tabulated quadrupole moment Q (Stone, IAEA, INDC(NDS)-0833, 2021).", "Spin–orbit coupling is left out, which can move the gradients at and beside Lu. In our tests it moved some heavy elements' by next to nothing, and Bi's in Bi₂Se₃ by over half."], "caution": "The crystal's structure or ground state is in some doubt; see the notes after the results.", "values": {"sites": {"Na": {"Vzz_1e21_V_per_m2": 0.0}, "Lu": {"Vzz_1e21_V_per_m2": 0.0}, "Pd": {"Vzz_1e21_V_per_m2": null}, "O": {"Vzz_1e21_V_per_m2": -11.3, "asymmetry": 0.0, "Vzz_axis": "along ⟨111⟩", "isotope": "17O", "quadrupole_coupling_size_MHz": 6.98, "highest_NQR_line_MHz": 2.1}}}, "structure": {"cell": {"a": 5.743}, "sites": [["Na", "1a", 0, 0, 0], ["Lu", "1b", 0.5, 0.5, 0.5], ["Pd", "6f", 0.2501, 0, 0.5], ["O", "8i", 0.2615, 0.2615, 0.2615]], "relaxed_in": "r²SCAN", "starting_structure": "a calculated one from the Materials Project"}, "ground_state": {"method": "r²SCAN", "program": "dft", "energy_above_hull_meV_per_atom": 0, "magnetic_order": "none"}, "notes_on_the_results": {"notes": ["In 10²¹ V/m², Vzz comes out as −9.67 (asymmetry 0.05) at Pd. That isn't given as a value, since it's what is left of large parts that cancel, on which our codes have disagreed.", "Among the atoms of O, Vzz lies along 4 different directions.", "By Löwdin's projections, O's p orbital along the axis of Vzz holds 1.83 electrons, and the two across it 1.56 each on average. These counts move charge from anions to cations, so they compare only between sites with like neighbours, and to about 0.03 electron. In our tests such counts followed large changes of a gradient, but not always those of about 10%.", "The remaining notes are on the crystal's structure and ground state.", "The ground state's bands, in r²SCAN, touch or overlap only slightly, and that functional can close a real gap."]}, "run_times": {"this_property": ["r²SCAN single point with electric field gradients (16 atoms, 1,024 k-points): 9 s on 16 vCPUs (AMD EPYC).", "r²SCAN single point with electric field gradients (16 atoms, 432 k-points): 16 s on 4 vCPUs (AMD EPYC).", "r²SCAN single point (16 atoms, 432 k-points): 29 s on 4 vCPUs (AMD EPYC).", "Together these used 5.4 vCPU-minutes."]}}